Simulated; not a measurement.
{"material": "amorphous SiO₂/largely crystalline HfO₂ with an oxide layer of 50% Mo and 50% P", "family": "dipole layers between amorphous silica and largely crystalline hafnia", "design": {"dopant": "Mo", "codopant": "P", "share": 50}, "added_cations_1e14_per_cm2": {"Mo": 3.63, "P": 3.63}, "method": "Learned potentials made this structure. NEP89 quenched the two films, and PET-MAD relaxed them, and then, with every mass set to 25 u, melted the middle of the stack at 5000 K, held it at 3200 K for 4.5 ps, cooled it to 1400 K in 9 ps and then to 100 K, and relaxed it. r²SCAN at 500 eV (PAW, Γ point, dipole correction) then relaxed it for up to 12 steps, towards 0.12 eV/Å. Atoms tagged 0 stayed where the potentials put them, and those tagged 2 moved as one body. The undoped stacks' and crystalline oxides' values were calculated beforehand in the DFT code, with the same PAW files. A threshold shift is the vacuum step of a blank, which is the same stack with a layer of HfO₂, less this stack's. In trials with P alone, no chain of bonds joined the silica to the hafnia in 3 of 16 cells. The shift of such a cell is that of two separate faces with the oxide between them, and not of a bonded gate stack.", "check_against_measurements": "This method missed its check: for six elements, differences between mean shifts were 0.32 V off, where 0.25 was allowed and predicting no change gives 0.44. That supports a large change's direction, and not its size. The other quantities are unchecked. No measured shift was compared for Mo. No measured shift was compared for P.", "limits": "There is no silicon channel, gate metal or fixed charge, and the layer was put at the interface by hand. The potentials have no explicit long-range electrostatics. PET-MAD's energies favour large dipoles more than r²SCAN's do, so it probably exaggerates differences between layers. The slab's free faces can set its gap. The melt's height is fixed by an assumed volume for each oxide, which the added thickness mostly repeats.", "note": "This is one small glass. Its step scatters from glass to glass by 0.6 to 1.2 V, depending on the layer, so only the mean of many is a prediction. A state's shares are as the DFT code divides it among the atoms, and another division would give other shares.", "zero_of_the_shifts": "The blank only adds HfO₂ to HfO₂, which should shift nothing, yet its vacuum step lies 0.26 ± 0.05 V from that of the stack with no layer, for an unknown cause. So the zero of these shifts is unsure by about that much, and those from the blank were mostly more negative than the measured ones.", "threshold_shift_of_all_cells_V": {"mean": -0.335, "standard_error": 0.084, "cells": 124, "mean_from_the_stack_with_no_layer": -0.061}, "r2SCAN": {"vacuum_step_hafnia_less_silica_eV": -1.238, "slab_gap_eV": 2.187, "highest_filled_state_shares": {"Si": 0.0, "O": 0.95, "Hf": 0.05, "Mo": 0.0, "P": 0.0}, "lowest_empty_state_shares": {"Si": 0.01, "O": 0.36, "Hf": 0.04, "Mo": 0.58, "P": 0.01}, "threshold_shift_V": -0.029, "largest_force_left_eV_per_angstrom": 0.092, "dopants": {"Mo": {"effective_coordination_number": 4.12, "oxygen_bond_angstrom": 1.808, "share_of_its_oxygens_on_Si": 0.16, "share_of_its_oxygens_on_Hf": 0.47}, "P": {"effective_coordination_number": 3.96, "oxygen_bond_angstrom": 1.539, "share_of_its_oxygens_on_Si": 0.0, "share_of_its_oxygens_on_Hf": 0.81}}, "Si_O_Si_bridges": 46, "oxygens_on_one_Si": 4, "O_O_bonds": 0}, "structure_from_the_learned_potentials": {"cell_angstrom": [10.5, 10.5, 31.0], "elements": "Si O Si O O O O O O Si O O Si O O O Si O O O Si O O O Si O O O O O Si O Si Si Si Si Si Si O O O O O Si Si O O O Si O O Si O Si Si O O Si O Si O O O O Si O O O O O Si O O O O Hf O O O O Hf O O Hf O Hf Hf O O O O O Hf O Hf O Hf O Hf Hf Hf O Hf O Hf O Hf O Hf O O Hf O O Hf O Hf O O O O O O Hf Hf Hf Hf O O O O Hf O O O O O O O O O Hf O O O Mo O O O O O P O O Mo O O O O O O P Mo O O O O O O Mo P P O O", "tags": "110101100111101110000000111110101111000111001001001010011001101110010001122221121222121211112112111212122211222112112211121112211222222211112212111111111111111111111111111111", "positions_angstrom": [[9.28, 4.234, 13.676], [9.171, 2.883, 12.736], [9.562, 9.841, 6.734], [10.292, 8.036, 11.975], [8.583, 8.67, 6.126], [0.223, 4.196, 14.402], [1.668, 2.024, 12.337], [3.155, 3.699, 8.289], [9.185, 4.072, 6.03], [3.768, 5.653, 11.712], [2.617, 0.56, 10.108], [0.258, 0.199, 11.103], [8.056, 8.258, 9.797], [2.905, 9.26, 8.022], [4.143, 9.008, 10.449], [5.737, 3.199, 10.188], [2.837, 9.513, 9.628], [1.441, 1.63, 7.725], [7.373, 2.01, 6.209], [2.531, 6.176, 7.739], [7.741, 3.559, 6.66], [5.068, 5.57, 8.019], [2.299, 7.861, 5.799], [6.284, 1.317, 8.48], [1.412, 1.351, 10.878], [1.192, 2.707, 9.975], [9.543, 8.876, 9.62], [5.2, 4.948, 12.026], [7.811, 0.405, 12.679], [8.574, 0.166, 7.751], [7.148, 9.45, 12.297], [7.752, 3.458, 8.316], [4.185, 8.727, 12.058], [6.96, 2.502, 9.382], [5.437, 3.371, 11.78], [7.968, 1.949, 12.148], [7.122, 0.737, 7.224], [2.515, 6.272, 6.122], [0.587, 4.054, 7.745], [3.06, 9.491, 12.939], [4.118, 2.597, 12.294], [3.478, 5.649, 10.122], [2.121, 0.061, 5.821], [1.067, 1.28, 6.156], [8.925, 7.137, 12.202], [4.037, 5.784, 5.645], [10.129, 0.573, 5.822], [1.597, 8.63, 10.186], [3.575, 5.255, 8.574], [0.416, 9.106, 7.246], [6.648, 2.762, 12.626], [7.108, 8.424, 6.825], [9.119, 5.683, 12.901], [5.492, 5.781, 6.459], [1.964, 9.177, 6.696], [7.206, 9.318, 10.677], [5.589, 9.269, 12.684], [1.657, 3.068, 8.461], [7.347, 8.009, 8.385], [2.704, 3.151, 12.875], [8.249, 6.912, 10.716], [6.373, 9.893, 6.666], [3.895, 7.143, 12.284], [2.603, 4.716, 12.39], [0.17, 9.082, 10.767], [0.985, 2.749, 5.447], [1.237, 5.369, 5.574], [8.003, 1.966, 10.515], [6.233, 7.219, 6.193], [6.572, 4.59, 6.132], [0.334, 4.105, 6.144], [7.944, 8.195, 12.987], [2.603, 3.136, 14.501], [2.34, 8.298, 23.733], [0.577, 3.365, 25.548], [4.089, 7.185, 24.019], [5.834, 5.778, 23.534], [0.54, 1.752, 21.9], [7.764, 6.999, 21.885], [7.593, 0.558, 25.484], [5.655, 0.835, 21.23], [4.085, 3.369, 25.546], [0.583, 0.556, 25.49], [4.082, 1.934, 24.021], [4.456, 10.319, 19.975], [0.589, 7.182, 24.026], [9.59, 5.521, 21.23], [7.58, 3.368, 25.544], [7.791, 2.116, 21.758], [0.047, 4.675, 16.952], [9.515, 7.05, 19.905], [3.611, 8.136, 15.628], [9.331, 4.518, 25.121], [5.812, 7.961, 16.994], [4.076, 4.714, 18.47], [2.327, 0.521, 23.536], [9.417, 0.654, 21.401], [8.063, 5.19, 17.282], [5.922, 9.418, 18.602], [2.33, 4.517, 25.121], [2.194, 2.646, 21.153], [5.832, 3.049, 23.726], [5.887, 6.33, 21.281], [4.081, 5.809, 25.487], [0.578, 1.931, 24.019], [4.095, 8.617, 25.548], [2.929, 0.227, 18.645], [0.802, 4.408, 21.469], [5.834, 4.519, 25.115], [7.588, 8.618, 25.546], [5.839, 8.301, 23.724], [2.272, 5.882, 21.406], [3.081, 4.347, 20.274], [9.332, 5.778, 23.54], [8.186, 1.154, 18.238], [5.711, 2.921, 20.857], [9.342, 9.77, 25.117], [9.342, 8.299, 23.732], [1.864, 6.868, 19.649], [2.168, 1.835, 19.418], [9.608, 1.025, 19.503], [0.593, 8.614, 25.553], [9.266, 0.192, 16.66], [2.893, 9.855, 14.845], [8.118, 8.491, 20.487], [7.584, 1.934, 24.015], [5.841, 9.767, 25.116], [5.424, 5.478, 19.656], [3.863, 1.762, 21.899], [5.836, 0.525, 23.534], [7.58, 5.81, 25.493], [7.588, 7.184, 24.02], [4.085, 0.558, 25.489], [2.33, 3.046, 23.736], [9.337, 0.524, 23.529], [2.325, 5.773, 23.538], [1.866, 9.563, 20.031], [3.893, 8.84, 18.038], [4.481, 0.522, 15.169], [0.586, 6.967, 21.865], [0.583, 5.806, 25.498], [2.34, 9.767, 25.121], [6.12, 8.039, 20.138], [9.331, 3.052, 23.727], [6.553, 0.774, 19.396], [1.352, 3.602, 15.872], [1.966, 10.102, 16.9], [5.964, 2.431, 15.658], [0.851, 2.085, 16.344], [5.676, 3.914, 17.6], [4.038, 6.833, 21.876], [5.264, 1.214, 16.304], [0.901, 10.189, 14.661], [3.83, 6.404, 17.416], [0.14, 9.67, 16.238], [7.928, 9.321, 18.667], [7.534, 10.108, 21.533], [8.08, 4.094, 14.787], [7.721, 2.96, 19.38], [10.007, 9.271, 21.006], [2.623, 4.038, 17.057], [4.303, 7.779, 16.962], [0.692, 8.253, 19.794], [7.583, 4.602, 21.294], [0.228, 8.708, 18.199], [10.123, 8.137, 15.782], [8.852, 2.904, 17.282], [5.848, 5.396, 15.41], [4.242, 1.427, 17.446], [6.77, 4.233, 16.151], [7.198, 3.207, 20.744], [9.292, 4.321, 17.78], [6.377, 0.308, 16.875], [9.623, 4.578, 19.242]]}, "structure_after_r2SCAN": {"cell_angstrom": [10.5, 10.5, 31.0], "elements": "Si O Si O O O O O O Si O O Si O O O Si O O O Si O O O Si O O O O O Si O Si Si Si Si Si Si O O O O O Si Si O O O Si O O Si O Si Si O O Si O Si O O O O Si O O O O O Si O O O O Hf O O O O Hf O O Hf O Hf Hf O O O O O Hf O Hf O Hf O Hf Hf Hf O Hf O Hf O Hf O Hf O O Hf O O Hf O Hf O O O O O O Hf Hf Hf Hf O O O O Hf O O O O O O O O O Hf O O O Mo O O O O O P O O Mo O O O O O O P Mo O O O O O O Mo P P O O", "tags": "110101100111101110000000111110101111000111001001001010011001101110010001122221121222121211112112111212122211222112112211121112211222222211112212111111111111111111111111111111", "positions_angstrom": [[9.265, 4.301, 13.574], [9.155, 2.928, 12.681], [9.562, 9.841, 6.734], [10.284, 8.107, 11.956], [8.583, 8.67, 6.126], [0.21, 4.25, 14.287], [1.689, 2.044, 12.328], [3.155, 3.699, 8.289], [9.185, 4.072, 6.03], [3.751, 5.709, 11.703], [2.63, 0.585, 10.093], [0.257, 0.243, 11.074], [8.059, 8.311, 9.783], [2.905, 9.26, 8.022], [4.165, 9.022, 10.411], [5.727, 3.238, 10.159], [2.847, 9.534, 9.618], [1.441, 1.63, 7.725], [7.373, 2.01, 6.209], [2.531, 6.176, 7.739], [7.741, 3.559, 6.66], [5.068, 5.57, 8.019], [2.299, 7.861, 5.799], [6.284, 1.317, 8.48], [1.425, 1.373, 10.866], [1.198, 2.732, 9.978], [9.548, 8.919, 9.594], [5.19, 5.007, 12.008], [7.788, 0.449, 12.683], [8.574, 0.166, 7.751], [7.138, 9.492, 12.288], [7.752, 3.458, 8.316], [4.176, 8.777, 12.026], [6.945, 2.513, 9.373], [5.428, 3.429, 11.747], [7.948, 1.981, 12.126], [7.122, 0.737, 7.224], [2.515, 6.272, 6.122], [0.587, 4.054, 7.745], [3.033, 9.627, 12.798], [4.104, 2.665, 12.26], [3.464, 5.67, 10.114], [2.121, 0.061, 5.821], [1.067, 1.28, 6.156], [8.926, 7.204, 12.169], [4.037, 5.784, 5.645], [10.129, 0.573, 5.822], [1.602, 8.665, 10.181], [3.575, 5.255, 8.574], [0.416, 9.106, 7.246], [6.635, 2.809, 12.585], [7.108, 8.424, 6.825], [9.158, 5.742, 12.807], [5.492, 5.781, 6.459], [1.964, 9.177, 6.696], [7.216, 9.373, 10.666], [5.577, 9.298, 12.664], [1.657, 3.068, 8.461], [7.347, 8.009, 8.385], [2.694, 3.208, 12.853], [8.244, 6.97, 10.695], [6.373, 9.893, 6.666], [3.852, 7.202, 12.275], [2.59, 4.775, 12.392], [0.172, 9.129, 10.742], [0.985, 2.749, 5.447], [1.237, 5.369, 5.574], [7.983, 1.968, 10.498], [6.233, 7.219, 6.193], [6.572, 4.59, 6.132], [0.334, 4.105, 6.144], [7.936, 8.238, 12.969], [2.574, 3.171, 14.478], [2.245, 8.817, 23.47], [0.482, 3.884, 25.285], [3.994, 7.703, 23.757], [5.739, 6.297, 23.271], [0.436, 2.256, 21.637], [7.673, 7.49, 21.631], [7.498, 1.077, 25.222], [5.553, 1.329, 20.956], [3.99, 3.888, 25.283], [0.488, 1.075, 25.228], [3.987, 2.452, 23.758], [4.343, 10.792, 19.721], [0.494, 7.701, 23.763], [9.495, 6.003, 20.98], [7.485, 3.886, 25.281], [7.694, 2.608, 21.498], [0.038, 5.042, 16.742], [9.407, 7.519, 19.644], [3.54, 8.541, 15.416], [9.236, 5.036, 24.858], [5.731, 8.405, 16.77], [4.043, 5.147, 18.273], [2.232, 1.04, 23.273], [9.334, 1.133, 21.146], [8.05, 5.592, 17.026], [5.811, 9.888, 18.355], [2.235, 5.035, 24.858], [2.104, 3.13, 20.904], [5.737, 3.568, 23.463], [5.79, 6.849, 21.033], [3.986, 6.327, 25.224], [0.483, 2.45, 23.756], [4.0, 9.136, 25.285], [2.804, 0.65, 18.397], [0.712, 4.918, 21.237], [5.738, 5.037, 24.852], [7.493, 9.136, 25.283], [5.744, 8.82, 23.462], [2.187, 6.38, 21.146], [3.009, 4.827, 20.062], [9.236, 6.296, 23.278], [8.105, 1.576, 17.98], [5.625, 3.419, 20.565], [9.246, 10.288, 24.854], [9.247, 8.818, 23.47], [1.769, 7.324, 19.369], [2.116, 2.284, 19.19], [9.522, 1.469, 19.243], [0.498, 9.133, 25.29], [9.158, 0.597, 16.383], [2.801, 10.241, 14.628], [8.031, 8.98, 20.231], [7.489, 2.452, 23.752], [5.746, 10.285, 24.853], [5.374, 5.985, 19.409], [3.784, 2.266, 21.64], [5.741, 1.044, 23.271], [7.484, 6.329, 25.23], [7.493, 7.703, 23.758], [3.99, 1.077, 25.227], [2.235, 3.564, 23.473], [9.242, 1.043, 23.267], [2.23, 6.292, 23.275], [1.768, 10.008, 19.799], [3.797, 9.246, 17.835], [4.422, 0.876, 14.91], [0.503, 7.481, 21.586], [0.488, 6.325, 25.235], [2.245, 10.286, 24.859], [6.026, 8.541, 19.904], [9.236, 3.57, 23.465], [6.446, 1.247, 19.132], [1.331, 3.828, 15.796], [1.882, 10.438, 16.644], [5.825, 2.86, 15.433], [0.83, 2.384, 16.472], [5.629, 4.339, 17.402], [3.94, 7.343, 21.616], [5.18, 1.604, 16.04], [0.802, 10.552, 14.43], [3.776, 6.811, 17.188], [0.023, 10.049, 16.007], [7.825, 9.805, 18.422], [7.443, 10.605, 21.261], [8.033, 4.267, 14.643], [7.649, 3.416, 19.118], [9.909, 9.749, 20.762], [2.619, 4.414, 16.882], [4.227, 8.198, 16.751], [0.591, 8.699, 19.553], [7.507, 5.08, 21.019], [0.115, 9.172, 17.957], [9.977, 8.528, 15.554], [8.825, 3.309, 17.07], [5.872, 5.806, 15.164], [4.151, 1.778, 17.185], [6.725, 4.62, 15.949], [7.116, 3.688, 20.47], [9.264, 4.723, 17.554], [6.315, 0.731, 16.61], [9.576, 5.012, 19.014]]}, "run_times": ["melt and quench of 2 cells with the learned potential PET-MAD, 64 runs (174 atoms): 2,265 to 5,448 s each on 4 vCPUs (AMD EPYC, Intel Xeon).", "r²SCAN relaxation, 127 runs (174 atoms): 117 to 1,138 s each on 16 vCPUs (AMD EPYC, Intel Xeon).", "HSE06 single point, 4 runs (174 atoms): 547 to 857 s each on 16 vCPUs (AMD EPYC)."]}